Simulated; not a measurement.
{"material": "amorphous SiO₂/largely crystalline HfO₂ with an oxide layer of 75% Be and 25% Ta", "family": "dipole layers between amorphous silica and largely crystalline hafnia", "design": {"dopant": "Be", "codopant": "Ta", "share": 25}, "added_cations_1e14_per_cm2": {"Be": 5.44, "Ta": 1.81}, "method": "Learned potentials made this structure. NEP89 quenched the two films, and PET-MAD relaxed them, and then, with every mass set to 25 u, melted the middle of the stack at 5000 K, held it at 3200 K for 4.5 ps, cooled it to 1400 K in 9 ps and then to 100 K, and relaxed it. r²SCAN at 500 eV (PAW, Γ point, dipole correction) then relaxed it for up to 12 steps, towards 0.12 eV/Å. Atoms tagged 0 stayed where the potentials put them, and those tagged 2 moved as one body. The undoped stacks' and crystalline oxides' values were calculated beforehand in the DFT code, with the same PAW files. A threshold shift is the vacuum step of a blank, which is the same stack with a layer of HfO₂, less this stack's.", "check_against_measurements": "This method missed its check: for six elements, differences between mean shifts were 0.32 V off, where 0.25 was allowed and predicting no change gives 0.44. That supports a large change's direction, and not its size. The other quantities are unchecked. No measured shift was compared for Be.", "limits": "There is no silicon channel, gate metal or fixed charge, and the layer was put at the interface by hand. The potentials have no explicit long-range electrostatics. PET-MAD's energies favour large dipoles more than r²SCAN's do, so it probably exaggerates differences between layers. The slab's free faces can set its gap. The melt's height is fixed by an assumed volume for each oxide, which the added thickness mostly repeats.", "note": "This is one small glass. Its step scatters from glass to glass by 0.6 to 1.2 V, depending on the layer, so only the mean of many is a prediction. A state's shares are as the DFT code divides it among the atoms, and another division would give other shares.", "zero_of_the_shifts": "The blank only adds HfO₂ to HfO₂, which should shift nothing, yet its vacuum step lies 0.26 ± 0.05 V from that of the stack with no layer, for an unknown cause. So the zero of these shifts is unsure by about that much, and those from the blank were mostly more negative than the measured ones.", "threshold_shift_of_all_cells_V": {"mean": 0.172, "standard_error": 0.075, "cells": 128, "mean_from_the_stack_with_no_layer": 0.437}, "r2SCAN": {"vacuum_step_hafnia_less_silica_eV": -2.141, "slab_gap_eV": 4.086, "highest_filled_state_shares": {"Si": 0.0, "O": 0.96, "Hf": 0.04, "Be": 0.0, "Ta": 0.0}, "lowest_empty_state_shares": {"Si": 0.01, "O": 0.39, "Hf": 0.33, "Be": 0.0, "Ta": 0.26}, "threshold_shift_V": 0.447, "largest_force_left_eV_per_angstrom": 0.117, "dopants": {"Be": {"effective_coordination_number": 2.98, "oxygen_bond_angstrom": 1.545, "share_of_its_oxygens_on_Si": 0.73, "share_of_its_oxygens_on_Hf": 0.47}, "Ta": {"effective_coordination_number": 4.76, "oxygen_bond_angstrom": 1.926, "share_of_its_oxygens_on_Si": 0.44, "share_of_its_oxygens_on_Hf": 0.44}}, "Si_O_Si_bridges": 35, "oxygens_on_one_Si": 26, "O_O_bonds": 0}, "structure_from_the_learned_potentials": {"cell_angstrom": [10.5, 10.5, 28.0], "elements": "Si O O O O O Si O O O O O Si Si O Si O O O Si O O O Si O Si Si Si O O Si Si O Si Si Si O O O Si Si O Si O O Si O O O O O Si O Si O O O O Si O Si O Si O O O O O O O O O O O O O O O Hf Hf O O O O O Hf Hf Hf Hf O O O O O O O Hf O Hf Hf O Hf O Hf Hf O O O O O Hf O O O O O O Hf O O O Hf O O Hf Hf O Hf O O Hf O Hf Hf O Hf O O O O O O Hf Hf Be O Be Be O Be O O O O Ta O O O O Ta Be Be O", "tags": "1101111100111111100001001000011101100010000010000010101010100010111001111112221212212121112122112122222122211121121221121211111222122122111222111111111111111111111", "positions_angstrom": [[2.155, 4.123, 14.227], [0.462, 6.814, 12.146], [5.498, 1.942, 7.72], [3.635, 7.462, 10.293], [8.474, 1.129, 11.829], [4.483, 9.673, 11.093], [2.472, 6.666, 9.421], [3.821, 9.063, 14.711], [8.62, 5.064, 6.621], [3.021, 6.167, 7.927], [10.36, 10.41, 16.879], [7.595, 3.339, 10.752], [4.307, 0.792, 11.161], [7.191, 2.147, 11.782], [6.445, 4.949, 14.416], [0.83, 5.37, 11.574], [7.748, 5.508, 12.074], [2.45, 4.68, 5.718], [6.457, 4.384, 7.95], [3.416, 8.642, 6.182], [3.221, 0.674, 7.36], [8.155, 5.613, 9.309], [1.993, 8.897, 6.978], [6.089, 3.212, 6.898], [1.537, 4.517, 12.789], [8.752, 9.887, 7.243], [2.376, 6.126, 6.412], [6.188, 8.374, 7.733], [5.011, 3.895, 5.895], [3.781, 1.466, 9.8], [7.829, 5.473, 13.691], [7.429, 5.409, 18.283], [9.232, 0.253, 5.943], [8.38, 4.796, 10.716], [1.793, 0.1, 12.852], [0.744, 7.982, 7.504], [3.233, 3.182, 7.713], [9.786, 8.64, 7.415], [1.172, 7.609, 9.04], [7.53, 5.58, 7.737], [8.826, 3.444, 6.522], [0.48, 1.343, 7.561], [0.002, 1.269, 6.001], [3.533, 9.895, 5.151], [1.922, 5.46, 10.356], [3.462, 3.5, 6.114], [7.404, 2.807, 6.051], [4.726, 8.61, 7.115], [8.807, 0.345, 8.562], [3.287, 2.171, 5.207], [4.726, 1.514, 14.712], [3.953, 1.818, 8.262], [1.322, 2.91, 14.833], [2.821, 0.724, 5.754], [1.899, 5.363, 15.385], [9.991, 2.781, 5.594], [6.982, 2.624, 13.331], [9.069, 2.975, 8.064], [7.478, 8.496, 13.967], [6.768, 6.92, 7.315], [9.789, 1.638, 8.621], [0.836, 6.633, 6.574], [2.268, 1.937, 18.172], [7.237, 9.408, 7.069], [6.07, 8.271, 13.145], [10.416, 1.832, 10.055], [3.776, 3.903, 14.203], [3.229, 7.18, 5.501], [1.272, 0.677, 5.24], [9.974, 4.636, 11.026], [6.983, 6.617, 17.331], [6.014, 8.541, 9.298], [1.501, 7.249, 17.386], [1.015, 5.343, 19.253], [1.818, 3.417, 17.666], [10.101, 5.343, 22.799], [2.044, 5.348, 22.839], [7.612, 3.6, 21.031], [4.171, 8.28, 12.7], [0.896, 0.093, 22.419], [8.848, 5.489, 19.115], [10.138, 3.592, 20.842], [2.045, 8.842, 22.839], [10.39, 5.144, 17.117], [4.846, 5.354, 22.78], [9.617, 0.289, 18.64], [3.476, 8.847, 21.304], [2.309, 5.385, 17.67], [2.779, 7.33, 15.354], [0.888, 1.608, 18.936], [4.847, 1.854, 22.782], [7.361, 3.904, 17.731], [10.138, 7.094, 20.843], [4.887, 7.099, 20.822], [6.177, 1.819, 19.049], [6.178, 5.365, 19.304], [8.729, 5.35, 21.327], [3.611, 1.988, 19.055], [8.729, 1.85, 21.326], [0.896, 7.095, 22.421], [7.614, 7.102, 21.031], [6.137, 0.102, 22.414], [4.846, 8.852, 22.778], [0.23, 1.41, 15.597], [0.898, 3.594, 22.421], [2.358, 0.094, 21.021], [4.886, 3.598, 20.826], [9.602, 2.574, 16.89], [2.376, 1.074, 16.802], [3.475, 6.729, 13.617], [6.139, 3.601, 22.414], [8.179, 6.996, 14.236], [3.94, 8.811, 19.186], [7.286, 5.352, 22.843], [1.846, 0.314, 14.486], [2.361, 3.598, 21.024], [10.101, 8.85, 22.798], [7.807, 8.59, 17.239], [3.937, 6.689, 16.901], [2.048, 1.844, 22.838], [8.954, 2.083, 19.287], [6.139, 7.102, 22.411], [3.722, 5.288, 19.1], [4.747, 10.417, 17.026], [4.942, 7.135, 18.691], [10.174, 6.179, 15.415], [5.744, 1.461, 11.459], [3.478, 1.847, 21.307], [7.289, 1.854, 22.849], [7.61, 0.104, 21.032], [5.336, 3.492, 18.756], [7.286, 8.853, 22.844], [3.477, 5.349, 21.306], [5.635, 10.429, 18.831], [2.358, 7.097, 21.019], [8.728, 8.853, 21.325], [9.284, 8.731, 19.063], [9.414, 7.454, 16.78], [6.418, 8.545, 18.765], [4.885, 0.1, 20.825], [10.106, 1.844, 22.795], [10.137, 0.09, 20.84], [10.38, 6.945, 18.589], [10.352, 3.562, 18.649], [4.698, 8.563, 9.964], [7.113, 2.436, 15.728], [9.129, 0.254, 13.092], [9.958, 1.25, 11.302], [0.289, 0.474, 12.389], [1.029, 7.847, 13.034], [8.585, 9.361, 13.249], [7.123, 9.025, 15.464], [4.836, 3.655, 16.729], [3.074, 0.934, 12.246], [5.467, 3.399, 14.984], [2.084, 9.002, 12.591], [7.684, 0.006, 17.942], [9.17, 1.233, 14.386], [0.898, 7.662, 14.604], [3.692, 0.304, 15.569], [7.871, 2.043, 14.462], [8.05, 2.826, 16.865], [9.144, 4.786, 14.376]]}, "structure_after_r2SCAN": {"cell_angstrom": [10.5, 10.5, 28.0], "elements": "Si O O O O O Si O O O O O Si Si O Si O O O Si O O O Si O Si Si Si O O Si Si O Si Si Si O O O Si Si O Si O O Si O O O O O Si O Si O O O O Si O Si O Si O O O O O O O O O O O O O O O Hf Hf O O O O O Hf Hf Hf Hf O O O O O O O Hf O Hf Hf O Hf O Hf Hf O O O O O Hf O O O O O O Hf O O O Hf O O Hf Hf O Hf O O Hf O Hf Hf O Hf O O O O O O Hf Hf Be O Be Be O Be O O O O Ta O O O O Ta Be Be O", "tags": "1101111100111111100001001000011101100010000010000010101010100010111001111112221212212121112122112122222122211121121221121211111222122122111222111111111111111111111", "positions_angstrom": [[2.026, 4.186, 14.13], [0.303, 6.841, 11.992], [5.498, 1.942, 7.72], [3.616, 7.444, 10.308], [8.362, 1.194, 11.73], [4.353, 9.709, 10.97], [2.445, 6.653, 9.405], [3.679, 9.122, 14.545], [8.62, 5.064, 6.621], [3.021, 6.167, 7.927], [10.263, 10.461, 16.718], [7.461, 3.376, 10.653], [4.197, 0.813, 11.123], [7.071, 2.191, 11.689], [6.29, 5.019, 14.305], [0.703, 5.388, 11.478], [7.61, 5.542, 11.974], [2.45, 4.68, 5.718], [6.457, 4.384, 7.95], [3.416, 8.642, 6.182], [3.221, 0.674, 7.36], [8.135, 5.663, 9.283], [1.993, 8.897, 6.978], [6.089, 3.212, 6.898], [1.39, 4.566, 12.708], [8.752, 9.887, 7.243], [2.376, 6.126, 6.412], [6.188, 8.374, 7.733], [5.011, 3.895, 5.895], [3.692, 1.543, 9.794], [7.68, 5.516, 13.584], [7.302, 5.551, 18.089], [9.232, 0.253, 5.943], [8.282, 4.809, 10.659], [1.653, 0.097, 12.756], [0.744, 7.982, 7.504], [3.233, 3.182, 7.713], [9.786, 8.64, 7.415], [1.176, 7.629, 9.042], [7.53, 5.58, 7.737], [8.826, 3.444, 6.522], [0.48, 1.343, 7.561], [0.002, 1.269, 6.001], [3.533, 9.895, 5.151], [1.846, 5.453, 10.305], [3.462, 3.5, 6.114], [7.404, 2.807, 6.051], [4.726, 8.61, 7.115], [8.807, 0.345, 8.562], [3.287, 2.171, 5.207], [4.6, 1.571, 14.512], [3.953, 1.818, 8.262], [1.212, 2.942, 14.704], [2.821, 0.724, 5.754], [1.776, 5.421, 15.27], [9.991, 2.781, 5.594], [6.86, 2.702, 13.225], [9.069, 2.975, 8.064], [7.279, 8.52, 13.801], [6.768, 6.92, 7.315], [9.789, 1.638, 8.621], [0.836, 6.633, 6.574], [2.158, 2.044, 17.984], [7.237, 9.408, 7.069], [5.894, 8.218, 12.98], [10.412, 1.859, 10.051], [3.643, 3.964, 14.048], [3.229, 7.18, 5.501], [1.272, 0.677, 5.24], [9.863, 4.606, 10.978], [6.815, 6.76, 17.154], [5.998, 8.534, 9.298], [1.339, 7.328, 17.157], [0.887, 5.476, 19.063], [1.712, 3.532, 17.499], [9.985, 5.48, 22.611], [1.928, 5.486, 22.65], [7.496, 3.738, 20.842], [3.996, 8.208, 12.488], [0.78, 0.23, 22.231], [8.706, 5.655, 18.936], [10.023, 3.729, 20.654], [1.93, 8.979, 22.65], [10.209, 5.214, 16.952], [4.73, 5.492, 22.592], [9.494, 0.42, 18.448], [3.361, 8.984, 21.116], [2.205, 5.492, 17.509], [2.609, 7.442, 15.214], [0.776, 1.716, 18.75], [4.732, 1.991, 22.594], [7.254, 4.05, 17.535], [10.022, 7.232, 20.654], [4.771, 7.236, 20.633], [6.077, 1.962, 18.878], [6.07, 5.495, 19.133], [8.613, 5.487, 21.138], [3.491, 2.107, 18.883], [8.613, 1.988, 21.138], [0.781, 7.232, 22.232], [7.498, 7.239, 20.842], [6.021, 0.24, 22.226], [4.73, 8.989, 22.59], [0.079, 1.455, 15.424], [0.782, 3.731, 22.233], [2.242, 0.232, 20.832], [4.77, 3.735, 20.637], [9.467, 2.62, 16.728], [2.272, 1.171, 16.63], [3.27, 6.752, 13.497], [6.023, 3.738, 22.225], [8.02, 7.045, 14.109], [3.81, 8.932, 18.998], [7.17, 5.489, 22.655], [1.692, 0.314, 14.384], [2.245, 3.735, 20.835], [9.986, 8.988, 22.61], [7.674, 8.72, 17.052], [3.792, 6.818, 16.748], [1.932, 1.981, 22.65], [8.828, 2.22, 19.103], [6.023, 7.239, 22.222], [3.612, 5.42, 18.936], [4.647, 10.535, 16.846], [4.832, 7.271, 18.507], [10.01, 6.252, 15.267], [5.644, 1.454, 11.419], [3.362, 1.984, 21.118], [7.173, 1.991, 22.66], [7.495, 0.241, 20.844], [5.23, 3.626, 18.584], [7.17, 8.991, 22.656], [3.361, 5.487, 21.118], [5.528, 10.575, 18.645], [2.242, 7.234, 20.831], [8.613, 8.99, 21.136], [9.164, 8.87, 18.882], [9.253, 7.549, 16.618], [6.307, 8.689, 18.602], [4.769, 0.238, 20.637], [9.99, 1.981, 22.606], [10.021, 0.228, 20.651], [10.248, 7.072, 18.409], [10.239, 3.67, 18.465], [4.663, 8.582, 9.904], [6.948, 2.485, 15.627], [8.94, 0.281, 12.979], [9.854, 1.285, 11.256], [0.141, 0.48, 12.336], [0.866, 7.88, 12.873], [8.369, 9.396, 13.071], [6.933, 9.09, 15.284], [4.681, 3.75, 16.574], [2.948, 0.935, 12.19], [5.319, 3.46, 14.837], [1.931, 9.012, 12.438], [7.563, 0.142, 17.738], [8.979, 1.248, 14.274], [0.724, 7.716, 14.435], [3.569, 0.369, 15.392], [7.704, 2.088, 14.367], [7.911, 2.893, 16.74], [8.992, 4.83, 14.26]]}, "run_times": ["melt and quench of 2 cells with the learned potential PET-MAD, 64 runs (163 atoms): 3,108 to 7,064 s each on 4 vCPUs (AMD EPYC).", "r²SCAN relaxation, 128 runs (163 atoms): 104 to 1,560 s each on 16 vCPUs (AMD EPYC, Intel Xeon).", "HSE06 single point, 4 runs (163 atoms): 369 to 661 s each on 16 vCPUs (AMD EPYC, Intel Xeon)."]}